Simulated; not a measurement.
{"formula": "Rb2PaNpO6", "space_group": "P4/mmm", "property": "Mössbauer parameters", "of": {"nucleus": "237Np"}, "method": {"name": "r²SCAN", "program": "dft", "known_error": "In our tests its isomer shifts missed 6 measured ones by 6 mm/s on average, of a range of 92."}, "notes": ["The parameters are for atoms at rest. They are calculated with harder PAW data than usual. Velocities are for the γ ray of 59.54 keV. The coupling is eQVzz, for the ground level's tabulated quadrupole moment Q of +3886 mb (Stone, IAEA, INDC(NDS)-0833, 2021).", "The isomer shift is against NpAl₂, from the density at the nucleus by a straight line that is fitted to the measured shifts of 6 sites. So few sites, of which only one is in a metal, make the known error itself unsure. The one of Np(VI) was missed by 16 mm/s when it was left out of the fit. We haven't compared this nucleus's calculated couplings with measured ones.", "Spin–orbit coupling is left out, which can move the gradients at and beside Pa and Np. In our tests it moved some heavy elements' by next to nothing, and Bi's in Bi₂Se₃ by over half.", "The gradients are those of the magnetic state, whose order, uneven filling of the orbitals or slight distortion can give a site a gradient or an asymmetry that the structure's symmetry forbids.", "The remaining notes are on the crystal's structure and ground state.", "Few compounds of Pa have been made, so a missing competing phase is likelier than usual.", "A partly filled 5f shell has several states in r²SCAN, and a calculation can end in one that is up to 0.1 eV per atom above the lowest, with another gap and another ranking of the magnetic orders.", "The ground state's moments on neptunium are the spins alone, without the orbital moments that spin–orbit coupling brings. The real moments on neptunium, and their order, may be quite different, or they may vanish.", "r²SCAN puts the filled 5f levels of neptunium too high and the empty ones too low, so the real gap may be much wider than r²SCAN's, as it was by 1.5 to 2 eV in our tests of three dioxides.", "With spin–orbit coupling a gap in r²SCAN is usually too narrow, so it needn't be nearer the real one than the gap without.", "r²SCAN can choose the wrong magnetic order, or give one to a crystal that really has none."], "values": {"sites": {"Np": {"isomer_shift_mm_per_s": -35, "quadrupole_coupling_mm_per_s": null}}}, "structure": {"cell": {"a": 4.349, "c": 8.661}, "sites": [["Rb", "2g", 0, 0, 0.2574], ["Pa", "1c", 0.5, 0.5, 0], ["Np", "1d", 0.5, 0.5, 0.5], ["O", "2e", 0, 0.5, 0.5], ["O", "2f", 0, 0.5, 0], ["O", "2h", 0.5, 0.5, 0.2543]], "relaxed_in": "r²SCAN", "starting_structure": "a calculated one from the Alexandria database"}, "ground_state": {"method": "r²SCAN", "program": "dft", "energy_above_hull_meV_per_atom": 44, "magnetic_order": "antiferromagnetic"}, "notes_on_the_results": {"notes": ["At Np the calculation gives a quadrupole coupling eQVzz of −14.18 mm/s, from Vzz = −7.25 along c (towards a neighbouring O) and η = 0, with Vzz in 10²¹ V/m².", "No quadrupole coupling is given as a value, since the f shell may be partly filled, and this calculation can't be relied on for which of its orbitals are filled.", "No hyperfine field is given, since at Np it usually comes mostly from the 5f electrons' orbital moment, which needs spin–orbit coupling."]}, "run_times": {"this_property": ["r²SCAN single point with electric field gradients (20 atoms, 256 k-points, spin-polarised, 800 eV cutoff): 1.9 min on 16 vCPUs (Intel Xeon)."]}}